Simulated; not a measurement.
{"formula": "Sc2Ge2O7", "space_group": "C2/m", "property": "point defect", "of": {"defect": "Pm on Sc's site"}, "method": {"name": "r²SCAN supercell at one k-point, searched from several starting structures in PBEsol, corrected for its size, and set against HSE06's band edges, with the 4f electrons of Pm held in the core, as many as Pm³⁺ has", "program": "VASP 6.6.1, with our DFT code for the band edges and the permittivity, and pydefect 0.10.1 for the correction", "known_error": "This sort of defect wasn't checked systematically, but donors' levels deeper than 0.1 eV were 0.4 eV from measured ones on average, and anion vacancies' 0.6 eV; any level at which the 4f shell of Pm gains or loses an electron is missing, and so is any charge that needs one; formation energies were 0.5 eV off for Schottky and Frenkel pairs, nearly all in halides, and a like calculation of neutral oxygen vacancies was 0.8 eV off."}, "notes": ["Charges from +2 to −2 were calculated, in a supercell of 66 atoms whose images lie 9.8 Å apart. There, at one mean-value k-point, away from Γ, VASP relaxed 15 defect structures with PBEsol, and then, with r²SCAN, the best at each charge that the defect held. A relaxation stops, often at its first step in the second functional, once it is predicted to gain under 4 meV more in the first or 8 meV in the second, and that gain is counted. One that runs out of steps may have up to 50 meV left. The size correction (after Kumagai and Oba) uses a static permittivity of 12 to 43 by axis.", "An electron that might trap itself beside it wasn't sought. Only the nearest neighbours are listed, so longer bonds may be left out.", "The remaining notes are on the crystal's structure and ground state.", "The gap in r²SCAN is typically 20 to 30% too narrow, by our tests."], "caution": "Some of these results are doubtful; see the notes after them.", "values": {"stable_charges": null, "transition_levels": null, "formation_energy_with_fermi_level_at_valence_band_top_eV": null, "formation_energy_with_fermi_level_in_mid_gap_eV": null}, "structure": {"cell": {"a": 6.569, "b": 8.696, "c": 4.921, "beta": 102.68}, "sites": [["Sc", "4g", 0, 0.3093, 0], ["Ge", "4i", 0.2369, 0, 0.4039], ["O", "2c", 0, 0, 0.5], ["O", "4i", 0.4128, 0, 0.7296], ["O", "8j", 0.2382, 0.1669, 0.2046]], "relaxed_in": "r²SCAN", "starting_structure": "a calculated one from the Open Quantum Materials Database"}, "ground_state": {"method": "r²SCAN", "program": "our DFT code", "energy_above_hull_meV_per_atom": 11, "magnetic_order": "none"}, "notes_on_the_results": {"notes": ["The perfect crystal gains by a distortion that a defect or a carrier set off in another calculation, so it is probably unstable at 0 K, and these numbers are for the undistorted form.", "The band edges are HSE06's, by our DFT code, 6.3 eV apart. Aligned by the mean electrostatic potential, HSE06's valence-band top lies 0.78 eV below r²SCAN's, and its conduction-band bottom 0.45 eV above r²SCAN's, whose gap is 5.11 eV with the supercell's settings. Unless it is said below, a deep level stays put while those edges move, so its depth changes by that edge's shift.", "The defect's levels aren't settled, since at a charge of +2 the whole cell rearranged. Started from the same rearrangement, the perfect supercell gains nothing that matters in PBEsol, so the rearrangement is the defect's own, and reaches too far for this cell.", "The study goes on without counting those runs of the defect, so none of the numbers below is settled. That leaves no calculated state at a charge of +2, though one there may be stable. It may lie far lower, so any formation energy below may be far too high, and any charge beyond those that were calculated is a guess. As the Fermi level rises through the gap, the defect's charge goes from +1 to 0, then −2. (+1/0) lies 1.40 eV above the valence-band top and 4.93 eV below the conduction-band bottom: its hole traps itself on a single O (one with 2 Ge neighbours). That comes from the closed shell's own orbital, counted from the band edge, which avoids the self-interaction that spreads such a carrier. This level moves with that edge, so HSE06's shift is no part of its depth. This study doesn't try the perfect crystal, which may trap a hole as deeply by itself. (0/−2) lies 4.98 eV above the valence-band top and 1.36 eV below the conduction-band bottom. It takes more than one electron at once (negative U), and there the charge −1 lies 0.41 eV higher.", "At a charge of 0, it has 6 O at 2.26 to 2.48 Å, where Sc had 6 O at 2.07 to 2.18 Å, and lies 0.3 Å off the site. At a charge of −2, it has 7 O at 2.28 to 2.59 Å, where Sc had 6 O at 2.07 to 2.18 Å, and one O atom has moved 1.4 Å towards the defect's site. At a charge of +1 the defect has the trapped hole. 80% of its orbital is on one O, with 8% on another O nearby. The first O's 2 bonds to Ge, of 1.76 Å, lengthen by 0.14 Å. The angle between those two bonds opens from 155° to 177°. Another bond of 2.36 Å, between one Ge and one O, shortens by 0.27 Å.", "Formation energy, not settled: −0.07 eV with the Fermi level in mid-gap (−1.47 eV at the valence-band top and −2.79 eV at the conduction-band bottom), under the conditions of growth that favour the defect most, with chemical potentials, counted from the elements at 0 K, of −8.21 eV for Pm and −8.10 eV for Sc, in equilibrium with solid Pm₂Ge₂O₇ (structure by analogy). Where the energy is below zero, the defect would form until it had moved the Fermi level. These energies put the crystal 3 meV per atom above its competing phases of other formulas, which is within the functional's error, so it is taken as level with them, which narrows the chemical potentials' range or fixes them.", "At a charge of −2 the defect can capture a hole from the valence-band top, which frees 4.57 eV. Its luminescence isn't settled, since its levels aren't, so these numbers are only for information. The atoms then move, by 3.6 amu^½ Å in mass-weighted distance, and give 1.67 eV to phonons, so the emission peaks at 2.90 eV. Of that relaxation, 0.45 eV is the correction for the cell's size, mostly for the ions' polarisation beyond it. The motion and its forces are only those within the cell. By the forces that set off that motion, the phonons' mean energy is 58 meV, and so the Huang–Rhys factor is 29. That makes the band 0.74 eV wide at half its height in the cold, and 0.82 eV at 300 K. The two states' parabolas cross 1.3 eV up, which is the classical barrier to capture without light. Any error in HSE06's gap passes into these energies. This capture is at the level (−1/−2), 4.57 eV above the valence-band top and 1.77 eV below the conduction-band bottom. That isn't among the levels above, since the state at a charge of −1 misses being stable by 0.41 eV where it comes nearest. In that state, with one unpaired electron and 76% of the atoms' spin on one Ge and two O, it has 7 O at 2.28 to 2.52 Å, where Sc had 6 O at 2.07 to 2.18 Å, and lies 0.3 Å off the site, and one O atom has moved 1.1 Å towards the defect's site.", "At a charge of +2 at least one starting structure didn't settle, or rearranged the whole cell, and is left out. The 4f electrons of Pm are held in the core, so any band edge, level or trapping that they would bring is left out.", "These further numbers aren't settled. A state at a charge of +2 isn't counted, since the whole cell rearranged. If it is counted, then by r²SCAN's own states, at +2, 0, −1 and −2, without the trapped one, (+2/0) lies 0.25 eV above the valence-band top.", "The remaining notes are on the crystal's structure and ground state.", "The crystal lies 11 meV per atom above another structure of this formula, one from the Materials Project in space group Fd-3m."]}, "run_times": {"this_property": ["Our DFT code, r²SCAN single point (11 atoms, 80 k-points): 5 s on 4 vCPUs (AMD EPYC).", "Our DFT code, HSE06 single point with band energies (11 atoms, 48 k-points, bands at 2 k-points): 27 s on 16 vCPUs (AMD EPYC).", "Our DFT code, r²SCAN single point with band energies (11 atoms, 144 k-points, bands at 4 k-points): 7 s on 4 vCPUs (AMD EPYC).", "Our DFT code, r²SCAN DFPT Γ-point phonons, permittivity and Born charges with their ground state (11 atoms, 80 k-points, further k-points of its own for the field's response): 20 s on 16 vCPUs (AMD EPYC).", "pydefect, finite-size charge corrections, 23 runs: 2 to 4 s each on 4 vCPUs (AMD EPYC), summing to 65 s.", "Its runs, timed or not, include those on the perfect crystal, and any on an element, but not those behind its hull of competing phases."]}}